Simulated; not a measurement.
{"formula": "HfPd2Zn", "space_group": "P4/mmm", "property": "orbital make-up of the electronic states", "method": {"name": "r²SCAN, with Löwdin's projections of the states", "program": "our DFT code", "known_error": "In our tests on 61 crystals, our DFT code and VASP agreed within 0.05 eV on a centre and 1 point on a share nine times in ten, but another choice of orbitals often changes a share by 10 to 60% of itself, and typically moves a centre by 0.1 eV, or by 0.3 for an early metal's d and 0.7 for a metal's p."}, "notes": ["Our DFT code projects the states on free atoms' orbitals, made orthogonal by Löwdin's method, and our own script averages over energy, so counts and shares are approximate.", "A shell's centre is the mean energy of the middle 80% of its filled states, over all its element's atoms, and its marks are the means around their 10% and 90% points. Its count includes its share of the bonds, so a formally empty shell has one too.", "In our tests against measurement (in arXiv:1505.05245 and arXiv:2007.11150), r²SCAN put the d states of Zn and Cd 1.6 to 3.2 eV too high.", "Energies are from the Fermi level, and states are counted down to −12 eV, or −17 for Hf 5d and Zn 3d. A shell may have gaps between its marks, so its centre is a mean and needn't be a level. Weight in a distant band can pull a mark far out, and the centre too.", "Densities of states are of both spins, and are converged to about 5%, except beside narrow peaks and in dips. Those at the Fermi level are averaged over about 0.1 eV, so beside a steep edge they take in its tail.", "The rest of the states lies in shells that aren't named, such as most elements' outer s, or in no orbital, as between the atoms. Most metals' empty p shells aren't projected on, so their neighbours' counts and shares take in part of that weight.", "These states are calculated without spin–orbit coupling, which would split Hf 5d."], "values": {"filled_shells": {"Hf 5d": {"electrons_per_atom": 2.9, "centre_eV": -3.22, "lower_mark_eV": -5.6, "upper_mark_eV": -0.4}, "Pd 4d": {"electrons_per_atom": 9.3, "centre_eV": -3.88, "lower_mark_eV": -5.3, "upper_mark_eV": -2.5}, "Zn 3d": {"electrons_per_atom": 10.0, "centre_eV": -7.63, "lower_mark_eV": -7.8, "upper_mark_eV": -7.1}}, "states_at_the_fermi_level_per_eV_per_atom": 0.55, "mean_states_per_eV_per_atom_in_ranges_from_the_fermi_level": {"−1.5 to 0 eV": 0.39, "−0.3 to 0 eV": 0.57, "0 to 0.3 eV": 0.55, "0 to 1.5 eV": 0.63}, "shares_at_the_fermi_level_percent": {"Hf 5d": 41, "Pd 4d": 24, "the rest": 34}, "states_at_the_fermi_level_per_eV_per_atom_of_its_element": {"Hf 5d": 0.9, "Pd 4d": 0.27, "Zn 3d": 0.008}}, "structure": {"cell": {"a": 3.291, "c": 5.981}, "sites": [["Hf", "1a", 0, 0, 0], ["Pd", "2h", 0.5, 0.5, 0.2613], ["Zn", "1b", 0, 0, 0.5]], "relaxed_in": "r²SCAN", "starting_structure": "a calculated one from the Alexandria database"}, "ground_state": {"method": "r²SCAN", "program": "our DFT code", "energy_above_hull_meV_per_atom": 68, "magnetic_order": "none"}, "notes_on_the_results": {"notes": ["Within 1.5 eV of the Fermi level the density of states, per eV and atom and averaged over about 0.1 eV, is highest (0.86) at +0.65 eV. Within 1.5 eV of the Fermi level it is lowest (0.23) at −1.00 eV.", "The remaining notes are on the crystal's structure and ground state.", "The crystal lies 68 meV per atom above another structure of this formula, one from OQMD in space group Pmmn."]}, "run_times": {"this_property": ["Our DFT code, r²SCAN single point with density of states (4 atoms, 726 k-points, 4,400-point k-mesh for the density of states): 40 s on 4 vCPUs (Intel Xeon)."]}}